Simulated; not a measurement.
{"film": "amorphous In–Ga–Zn oxide (In:Ga:Zn = 4:2:3)", "defect": "one added H", "method": "Plane-wave PAW DFT in VASP 6.6.1, with the potentials In_d, Ga_d_GW, Zn, O and H, at 450 eV, in a periodic amorphous cell of about 72 metal atoms, made self-consistent at the one k-point (¼, ¼, ¼). Each run begins with a rough one in PBEsol, which in a charged cell gives a BRMIX warning, as it starts from neutral atoms. Every run is a single point at a structure that r²SCAN relaxed in our DFT code, in a cell that a learned potential had quenched. A defect's structure is a minimum from a search about one site. It needn't be the lowest there, nor its charge the stable one. The cell has one defect for about 100 O, and a uniform background cancels any charge. Its O are matched to the perfect film's by the least movement, which also names any vacant site, and a distance from the defect is from the nearest of that site and its H. r²SCAN and LAK are meta-GGAs, and HSE06 is a screened hybrid. A quadrupole coupling, as NMR sees it, is C_Q = eQV_zz/h, where V_zz is the largest principal value in size of the electric field gradient at the nucleus, with the atoms at rest and no spin. η is that tensor's asymmetry, from 0 to 1, and near 1 the sign of C_Q means little. Q is 2.85783 for ²H, −25.58 for ¹⁷O, 772 for ¹¹⁵In, 107 for ⁷¹Ga and 122 for ⁶⁷Zn, in mb (Pyykkö, Mol. Phys. 116, 1328, 2018), the last good to 8%. The cores are frozen, so their polarisation is left out. The atoms described are any H, any hydroxyl's O, the nearest metal to any H on metal and, where electrons are trapped, the nearby metal or pair of metals whose spheres gain most s electrons in r²SCAN. Beside an H, those must also match the metals that hold the electrons in our DFT code. If that leaves no O or no metal, the most changed one is added, which is that within 4 Å whose 1s level the defect moves most, up or down. In, Ga and Zn count as bonded to O within 2.65, 2.35 and 2.5 Å, and to H within 2.45, 2.2 and 2.25, and H to O within 1.3.", "film's_making": "The film is modelled by 6 cubic, periodic and stoichiometric cells of 168 atoms, with no surface and no hydrogen of their own. A learned potential cooled each from a melt, at 10 K/ps from 1,900 to 700 K, at no pressure. 2 more of this film's cells were dropped for beginning to crystallise. r²SCAN relaxed the cells to zero pressure, though a cube keeps a shear stress of about 1 GPa, and aged them: it put a vacancy (neutral, and +2) or a proton at each O, or a hydride beside each metal atom, relaxed, undid that and relaxed again, and kept any form that was over 0.04 eV lower with no O–O or metal–metal bond. A wider search can still find lower ones. A sputtered or ALD film isn't made so, and its structure may differ.", "known_errors": "Against PySCF's r²SCAN with all electrons in 11 small molecules, the gradients at In, Ga and Zn were on average 10 to 12% too small with the usual potentials, and 2 to 4% with semicore ones, which free the next s and p shells. With either they were about 4% too small at O, and 3% too large at H. In four cells of amorphous InGaZnO₄, semicore potentials raised In's by 10%, Ga's by 9% and Zn's by 4%. No value here is corrected for that. In five defects' cells with the usual potentials, a cutoff of 600 eV or four k-points moved an element's in r²SCAN by under 1% on average. No larger cell was tried, and no second code has repeated a film.", "lab_check": "Against seven measured couplings of Zn, Ga and O in crystalline oxides and hydroxides, r²SCAN's median miss was 20%, which misses our bar of 15%, LAK's 20% and HSE06's 18%. r²SCAN's were 20 to 26% too small at three Ga, 43% at the one Zn, and up to 17% too large at three O. With semicore potentials, which we tried afterwards, its median miss was 18%. We found none at In or H, or in a film.", "series": "Quadrupole couplings: added H atoms in amorphous In–Ga–Zn oxide (In:Ga:Zn = 4:2:3)", "cell": {"name": "cell 5, site 95", "atoms_with_no_defect": "In32 Ga16 Zn24 O96", "side_Å": 12.91, "film's_density_g/cm³": 6.04}, "charge": "−1", "hydrogen_is": "a hydroxyl", "atoms_within_4_Å_of_the_defect_or_described_below,_by_their_numbers_in_this_cell,_xyz_in_Å": "H 168: 0.00 0.00 0.00; O 79: 0.83 -0.38 -0.41; O 122: -1.45 0.26 0.64; In 22: -1.08 -1.97 0.62; In 28: 1.71 1.76 -0.52; Zn 60: 2.02 -0.84 1.27; O 74: -0.23 2.55 -0.23; In 27: 0.17 -0.89 -2.49; O 113: 0.38 -1.79 2.04; In 17: -0.91 2.00 1.70; In 5: -1.30 1.77 -1.87; O 124: 0.77 1.23 -2.53; O 95: 2.15 1.12 1.67; O 146: -1.02 -2.46 -1.47; O 153: -1.83 -0.13 -2.70; Ga 45: -3.29 0.03 1.18; O 155: -0.48 0.86 3.46; O 133: -3.23 -1.59 0.23; O 109: 3.17 -2.04 0.33; Zn 50: -0.91 -1.07 3.54; O 160: 1.97 -1.95 -2.70; O 126: 3.59 1.29 -1.18; Zn 56: -4.44 1.87 0.03", "about_this_form": ["A wider search in r²SCAN has since found a lower form at this site and charge.", "Its H is bonded as at charge +1, and metals nearby trap the two further electrons. Except in Ga-rich films with no In, such forms nearly always lie over their site's form at +1 in HSE06, even with the Fermi level at the conduction edge."], "nuclei": [{"nucleus": "²H of atom 168", "is": "a hydroxyl's H", "neighbours_(and_how_many_O_each_metal_has)": "nearest O at 0.996 and 1.60 Å; its O has Zn at 2.12 Å (5 O), In at 2.24 Å (6 O), In at 2.31 Å (6 O)", "C_Q_MHz": {"r²SCAN": 0.193, "LAK": 0.189, "HSE06": 0.194}, "η": {"r²SCAN": 0.08, "LAK": 0.08, "HSE06": 0.08}}, {"nucleus": "¹⁷O of atom 79", "is": "a hydroxyl's O", "neighbours_(and_how_many_O_each_metal_has)": "Zn at 2.12 Å (5 O), In at 2.24 Å (6 O), In at 2.31 Å (6 O); H at 0.996 Å", "from_the_defect_Å": 1.0, "in_the_perfect_film": "In at 2.16 Å (6 O), Zn at 2.17 Å (5 O), In at 2.22 Å (5 O), In at 2.32 Å (6 O)", "moved_from_there_Å": 0.33, "in_the_perfect_film_in_r²SCAN": {"C_Q_MHz": 3.71, "η": 0.67}, "C_Q_MHz": {"r²SCAN": -4.25, "LAK": -4.67, "HSE06": -4.16}, "η": {"r²SCAN": 0.71, "LAK": 0.62, "HSE06": 0.74}}, {"nucleus": "⁷¹Ga of atom 45", "is": "a metal with a share of the trapped electrons", "neighbours": "O at 1.88, 1.93 and 1.94 Å; nearest metal Zn at 2.46 Å", "from_the_defect_Å": 3.49, "in_the_perfect_film": "O at 1.81, 1.82, 1.84 and 1.97 Å; nearest metal Zn at 3.07 Å", "moved_from_there_Å": 0.51, "s_electrons_gained_in_r²SCAN": 0.12, "in_the_perfect_film_in_r²SCAN": {"C_Q_MHz": 17.3, "η": 0.3}, "C_Q_MHz": {"r²SCAN": -28.1, "LAK": -29.6, "HSE06": -29.6}, "η": {"r²SCAN": 0.24, "LAK": 0.24, "HSE06": 0.23}}, {"nucleus": "⁶⁷Zn of atom 56", "is": "a metal with a share of the trapped electrons", "neighbours": "O at 1.94, 2.11 and 2.11 Å; nearest metal Ga at 2.46 Å", "from_the_defect_Å": 4.82, "in_the_perfect_film": "O at 1.90, 1.92, 2.00 and 2.04 Å; nearest metal Ga at 2.73 Å", "moved_from_there_Å": 0.41, "s_electrons_gained_in_r²SCAN": 0.07, "in_the_perfect_film_in_r²SCAN": {"C_Q_MHz": 23.0, "η": 0.25}, "C_Q_MHz": {"r²SCAN": -21.9, "LAK": -23.0, "HSE06": -23.1}, "η": {"r²SCAN": 0.91, "LAK": 0.9, "HSE06": 0.88}}], "other_atoms_within_4_Å": {"columns": "the atom (and its neighbours), its distance from the defect in Å, C_Q in MHz in the perfect film in r²SCAN, the same here in r²SCAN, LAK and HSE06, and η here in r²SCAN", "rows": ["O 122 (In2Ga, was InGaZn) 1.60 6.12 -3.44 -3.25 -3.63 0.91", "In 22 (5 O) 2.33 302 240 237 252 0.96", "In 28 (6 O) 2.51 -195 280 278 295 0.98", "Zn 60 (5 O) 2.53 -9.6 -13.8 -13.9 -14.5 0.25", "O 74 (In3) 2.57 5.20 3.97 3.70 4.13 0.12", "In 27 (6 O) 2.65 -134 -164 -163 -173 0.72", "O 113 (In2Zn2) 2.74 2.49 -2.96 -2.71 -3.22 0.94", "In 17 (5 O) 2.78 170 343 339 358 0.38", "In 5 (5 O) 2.88 128 127 125 133 0.52", "O 124 (In3Zn) 2.92 -1.84 1.86 1.79 1.93 0.87", "O 95 (In2Zn2) 2.94 3.56 3.14 2.96 3.26 0.44", "O 146 (In3Ga) 3.04 0.87 -1.83 -1.74 -1.87 0.63", "O 153 (In4) 3.27 -2.17 -1.85 -1.74 -1.98 0.29", "O 155 (In2GaZn, was In2Zn) 3.60 3.51 2.00 1.89 2.12 0.65", "O 133 (In2GaZn, was In2Ga) 3.61 4.70 2.54 2.40 2.66 0.82", "O 109 (GaZn2) 3.79 4.57 5.17 4.82 5.35 0.63", "Zn 50 (5 O) 3.81 -18.1 -15.7 -16.0 -16.0 0.11", "O 160 (InGa2) 3.87 4.56 5.28 4.89 5.53 0.35", "O 126 (InGaZn) 4.00 4.98 4.75 4.41 4.95 0.77"]}, "run_times": ["r²SCAN ground state, with core levels and field gradients, in VASP, 2 runs (168 to 169 atoms): 657 to 667 s each on 16 vCPUs (AMD EPYC, Intel Xeon).", "LAK ground state, with core levels and field gradients, in VASP (169 atoms): 1,037 s on 16 vCPUs (AMD EPYC).", "HSE06 ground state, with core levels and field gradients, in VASP (169 atoms): 3,279 s on 16 vCPUs (Intel Xeon)."]}